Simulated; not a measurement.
{"formula": "Rh4Sb3Te5", "space_group": "R3", "property": "Bader charges", "method": {"name": "r²SCAN, with Bader's analysis of the density", "program": "our DFT code", "known_error": "In our tests on over 100 crystals, our DFT code's and VASP's mean charges of an element differed by 0.01 e in the median, and by about 0.3 e at most, in perchlorates, where our DFT code's match a calculation with all the electrons."}, "notes": ["Sites are numbered by element in the order of the structure's list, and are given only where an element's atoms differ by 0.05 e or more.", "A Bader charge is not an oxidation state: in a salt it's usually smaller, and in an alloy it also counts how the atoms share the space.", "Our own script averages the atoms' charges, and gives any maximum of the density on a bond between two like atoms of a non-metal or metalloid to those atoms.", "Electrons between the atoms, as in an electride, count as an atom's unless the density has a maximum there.", "The values leave out spin–orbit coupling."], "structure": {"cell": {"a": 9.132, "c": 11.203}, "sites": [["Rh", "3a", 0, 0, 0], ["Rh", "9b", 0.0015, 0.4981, 0.9975], ["Sb", "9b", 0.0031, 0.2496, 0.122], ["Te", "3a", 0, 0, 0.3685], ["Te", "3a", 0, 0, 0.6275], ["Te", "9b", 0.0846, 0.6683, 0.5405]], "relaxed_in": "r²SCAN", "starting_structure": "a calculated one, made by putting other elements into a structure from the Materials Project or the Crystallography Open Database and relaxing it with the learned potential PET-OMat"}, "values": {"mean_charges_e": {"Rh": -0.33, "Sb": 0.43, "Te": 0.01}, "charges_of_unlike_sites_e": {"Rh1": -0.39, "Rh2": -0.31, "Te1": 0.13, "Te2": 0.12, "Te3": -0.07}, "mean_basin_volumes_Å3": {"Rh": 18.5, "Sb": 22.8, "Te": 25.4}}, "ground_state": {"method": "r²SCAN", "program": "our DFT code", "energy_above_hull_meV_per_atom": 15, "magnetic_order": "none"}, "run_times": {"this_property": ["Our DFT code, r²SCAN single point with Bader charges (12 atoms, 432 k-points): 25 s on 16 vCPUs (AMD EPYC)."]}}